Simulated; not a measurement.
{"material": "amorphous Zn₄₇In₃₉Sn₁₄ oxide", "family": "amorphous oxide semiconductors", "design": {"base": "Zn", "second": "In", "second_percent": 39, "third": "Sn", "third_percent": 14, "fourth": null, "fourth_percent": 0}, "nominal_atomic_percent": {"In": 16.7, "O": 57.17, "Sn": 6.0, "Zn": 20.13}, "method": "One cell of this glass, which learned potentials quenched from the melt and DFT then relaxed. One cell's values scatter about the glass's. Springs kept the hot anions from pairing. So fast a quench leaves more disorder than a real glass has, and the composition may really crystallise or unmix. VASP then calculated the cells in r²SCAN+rVV10 at one k-point, without spin. A cell counts as relaxed if no force is over 0.15 eV/Å. A learned potential proposes how the ions follow a strain or a field, and directions in which it slides are pinned. That can leave one cell's modulus a fifth too high. The moduli are Voigt's averages, an upper bound. Neighbours are counted within 1.32 times the cation's usual distance to its three nearest anions, and their means are over the cations. The mean bond length averages each kind of bond's median. The formation energy is from the elements' crystals and molecules, whose runs had their own cutoff and k-meshes, with no correction. The electrons' responses are plain r²SCAN's. ε∞ is from our DFT code, by perturbation theory on a 3×3×3 mesh, with the cells as VASP had relaxed them. The ions' part of κ is VASP's, with Born charges from a finite field at one k-point. The spectrum is VASP's, of independent electrons on a 3×3×3 mesh, with the empty bands raised by HSE06's shift. Tauc's line is fitted where α is 30,000 to 200,000 per cm, and no gap is given where it ends well below the cells' lowest transitions. The index is at 633 nm, from our DFT code's ε∞, with that spectrum's dispersion.", "check_against_measurements": {"summary": "Against measurements on dense films and bulk glasses of oxides and oxynitrides, this method's mean error, and its root-mean-square error in a change, were: density 1% low and 5% (45 cases); Young's modulus 18% low and 21% (29 cases); index 1% high and 3% (34 cases); dielectric constant κ 3% low and 37% (76 cases); Tauc gap 13% low and 23% (31 cases, and 1 with no value). Over amorphous materials of all sorts, they were 1% high and 2% for 50 bond lengths, and 1% high and 13% for 53 coordination numbers. No formation energy or thermal conductivity was compared. Those cases had ε∞ from VASP's finite field at one k-point, so the index and κ with our DFT code's ε∞ haven't been compared with measurements.", "properties": {"density": {"bar": "met", "least_change_taken_as_resolved": "12%"}, "Young's modulus": {"bar": "missed, with an error in a change of 21% (23% among films), against a bar of 11% and 64% for predicting no change", "least_change_taken_as_resolved": "26%"}, "refractive index": {"bar": "missed, with an error in a change of 4.1% among films, against a bar of 3.5% and 19% for predicting no change", "least_change_taken_as_resolved": "7%"}, "dielectric constant κ": {"bar": "missed, with an error in a change of 37% (45% among films), against a bar of 15% and 90% for predicting no change", "least_change_taken_as_resolved": "57%"}, "mean bond length": {"bar": "missed, with an error in a change of 2.7% among films, against a bar of 2% and 22% for predicting no change", "least_change_taken_as_resolved": "4%"}, "mean coordination number": {"bar": "missed, with an error in a change of 13% (15% among films), against a bar of 10% and 69% for predicting no change", "least_change_taken_as_resolved": "17%"}}}, "atoms_in_the_cell": {"In": 16, "O": 56, "Sn": 6, "Zn": 20}, "density_g_per_cm3": 6.418, "youngs_modulus_gpa": 111.526, "mean_coordination": 5.048, "mean_bond_length_angstrom": 2.086, "formation_energy_ev_per_atom": -1.693, "static_dielectric_constant": 15.539, "refractive_index": 2.193, "bulk_modulus_gpa": 101.233, "shear_modulus_gpa": 42.36, "electronic_dielectric_constant": 4.478, "hse06_gap_between_levels_at_gamma_ev": 1.901, "failures": [], "structure_from_the_learned_potential": {"cubic_cell_side_angstrom": 10.73, "positions_angstrom": {"In": [[1.85, 6.466, 5.598], [9.088, 8.919, 10.046], [4.177, 10.624, 0.684], [6.204, 2.169, 8.474], [6.996, 4.67, 6.265], [8.928, 3.0, 3.361], [1.435, 5.356, 2.53], [9.103, 3.691, 9.509], [6.057, 1.289, 3.58], [6.786, 8.544, 1.997], [0.176, 0.856, 9.705], [3.382, 8.062, 8.418], [6.533, 7.427, 9.07], [4.448, 5.077, 8.192], [8.876, 1.842, 6.599], [3.264, 2.783, 10.154]], "O": [[3.157, 5.922, 3.812], [7.385, 0.709, 7.59], [2.267, 8.369, 4.732], [8.264, 9.917, 2.64], [1.995, 1.642, 8.811], [10.088, 0.081, 6.086], [0.924, 10.307, 1.154], [4.931, 8.621, 4.549], [5.202, 3.416, 7.016], [8.586, 6.084, 5.743], [1.627, 7.184, 9.381], [2.203, 7.341, 1.638], [10.311, 2.342, 8.092], [8.247, 7.024, 2.522], [10.129, 3.047, 5.247], [10.08, 4.513, 2.064], [4.999, 4.519, 1.789], [7.107, 8.605, 10.659], [7.493, 4.095, 4.27], [1.709, 3.293, 3.077], [6.218, 6.032, 7.619], [7.72, 9.051, 5.62], [7.944, 3.47, 7.68], [3.186, 1.681, 1.133], [3.072, 9.461, 10.06], [5.145, 0.61, 5.472], [10.549, 9.249, 3.96], [4.685, 2.851, 3.936], [7.763, 5.114, 10.707], [5.13, 3.747, 9.837], [4.541, 6.682, 9.686], [10.285, 5.406, 9.684], [3.483, 6.561, 6.909], [4.644, 1.012, 9.452], [0.278, 9.55, 9.35], [5.395, 8.705, 7.672], [10.3, 1.459, 2.896], [7.213, 2.442, 2.059], [5.072, 7.387, 1.905], [2.323, 2.749, 5.994], [2.529, 4.688, 0.758], [3.429, 9.793, 2.469], [10.696, 2.675, 10.625], [0.308, 6.21, 4.087], [2.546, 4.247, 8.765], [0.67, 5.124, 6.902], [1.919, 0.323, 4.685], [9.037, 0.18, 10.709], [5.97, 0.021, 1.744], [7.921, 1.269, 4.625], [8.668, 7.631, 8.478], [7.435, 2.414, 10.198], [2.651, 9.723, 7.061], [5.866, 5.967, 4.919], [0.228, 7.863, 6.613], [10.233, 7.778, 0.842]], "Sn": [[8.866, 10.223, 4.524], [1.349, 8.555, 0.17], [1.28, 3.26, 7.538], [3.601, 7.902, 3.182], [0.957, 9.568, 5.791], [6.477, 3.801, 0.676]], "Zn": [[8.85, 7.798, 6.545], [10.063, 7.622, 3.015], [7.591, 6.057, 3.973], [10.653, 6.736, 8.259], [4.095, 6.065, 0.753], [3.223, 0.192, 8.43], [9.28, 5.929, 0.909], [3.735, 10.031, 5.226], [1.691, 10.517, 2.876], [1.424, 5.325, 10.078], [4.922, 4.856, 3.75], [4.173, 2.343, 5.761], [1.07, 2.147, 4.56], [5.238, 7.397, 6.059], [9.845, 10.68, 1.762], [3.501, 3.041, 2.427], [0.469, 2.793, 1.665], [10.085, 4.984, 5.383], [6.364, 10.118, 6.648], [7.425, 0.876, 0.728]]}}, "structure_relaxed_by_dft": {"cubic_cell_side_angstrom": 10.714, "positions_angstrom": {"In": [[1.834, 6.455, 5.596], [9.051, 8.932, 10.048], [4.305, 10.561, 0.556], [6.203, 2.18, 8.493], [6.969, 4.662, 6.265], [8.903, 2.997, 3.378], [1.419, 5.321, 2.533], [9.11, 3.701, 9.478], [6.04, 1.322, 3.587], [6.751, 8.537, 2.014], [0.187, 0.834, 9.765], [3.375, 8.039, 8.381], [6.544, 7.321, 9.13], [4.418, 5.049, 8.188], [8.863, 1.827, 6.604], [3.209, 2.763, 10.209]], "O": [[3.138, 5.888, 3.795], [7.379, 0.708, 7.619], [2.246, 8.318, 4.662], [8.209, 9.915, 2.664], [1.991, 1.627, 8.845], [10.093, 0.101, 6.035], [0.967, 10.367, 1.077], [4.919, 8.625, 4.491], [5.187, 3.398, 7.021], [8.56, 6.081, 5.743], [1.625, 7.168, 9.362], [2.212, 7.255, 1.581], [10.286, 2.305, 8.097], [8.217, 7.014, 2.503], [10.097, 3.04, 5.251], [10.03, 4.516, 2.064], [4.974, 4.496, 1.798], [7.054, 8.624, 10.649], [7.455, 4.087, 4.279], [1.697, 3.264, 3.067], [6.206, 5.983, 7.648], [7.659, 9.02, 5.673], [7.938, 3.468, 7.671], [3.198, 1.576, 1.213], [3.07, 9.442, 9.983], [5.154, 0.617, 5.48], [10.446, 9.21, 3.947], [4.658, 2.857, 3.953], [7.671, 5.222, 10.648], [5.098, 3.695, 9.853], [4.511, 6.646, 9.681], [10.252, 5.425, 9.696], [3.48, 6.538, 6.883], [4.635, 0.994, 9.418], [0.257, 9.515, 9.327], [5.384, 8.655, 7.683], [10.277, 1.471, 2.884], [7.199, 2.491, 2.076], [5.087, 7.316, 1.918], [2.285, 2.682, 6.009], [2.507, 4.597, 0.756], [3.463, 9.689, 2.274], [0.028, 2.724, 10.573], [0.3, 6.168, 4.092], [2.534, 4.228, 8.769], [0.666, 5.108, 6.918], [1.973, 0.324, 4.523], [9.073, 0.175, 0.079], [5.984, 0.071, 1.751], [7.896, 1.279, 4.638], [8.657, 7.613, 8.498], [7.468, 2.456, 10.204], [2.644, 9.722, 6.97], [5.854, 5.981, 4.925], [0.235, 7.876, 6.571], [10.224, 7.813, 0.871]], "Sn": [[8.783, 10.184, 4.558], [1.363, 8.556, 0.167], [1.266, 3.235, 7.557], [3.582, 7.878, 3.143], [0.962, 9.567, 5.647], [6.474, 3.838, 0.673]], "Zn": [[8.851, 7.784, 6.561], [10.039, 7.566, 3.027], [7.573, 6.055, 3.965], [10.647, 6.766, 8.251], [4.052, 6.043, 0.756], [3.185, 0.187, 8.373], [9.25, 5.945, 0.889], [3.742, 10.029, 5.193], [2.033, 0.215, 2.59], [1.421, 5.322, 10.064], [4.909, 4.859, 3.764], [4.144, 2.325, 5.776], [1.033, 2.114, 4.549], [5.253, 7.421, 6.043], [9.923, 10.534, 1.889], [3.503, 3.071, 2.418], [0.421, 2.801, 1.654], [10.053, 4.97, 5.418], [6.31, 10.108, 6.715], [7.497, 0.923, 0.803]]}}, "run_times": ["r²SCAN response to a field in our DFT code, 4 runs (96 to 103 atoms): 29 to 31 s each on one H100."]}